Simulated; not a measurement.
{"formula": "GaTeI7", "space_group": "Pc", "property": "relaxed structure and formation energy", "method": {"name": "r²SCAN+rVV10", "program": "dft", "known_error": "On crystals of molecules or chains in our tests, it missed measured formation enthalpies by 0.07 eV per atom and volumes by 3% on average. Its competing phases and elements may have used any of our builds. Put on one zero, their energies agreed within 0.13 meV per atom in nine of ten, but about one magnetic run in fifty ended in another state."}, "notes": ["The values with spin–orbit coupling rest on a further run, with no atom moved. All the others leave it out.", "The hull is built from a list of measured and predicted phases of these elements, in the same method. Most of those were relaxed by a learned potential and then loosely by DFT, which in a few left the potential's cell as it was.", "The cohesive energy is relative to free atoms, and not to free molecules.", "A label such as I1 counts that element's sites, in the structure's order.", "The formation energy is relative to α-Ga, trigonal Te and solid I₂.", "Our list of phases has no other structure of this formula, so none was compared.", "With spin–orbit coupling a gap in r²SCAN+rVV10 is usually too narrow, so it needn't be nearer the real one than the gap without."], "caution": "Some of these results are doubtful; see the notes after them.", "values": {"formation_energy_eV_per_atom": -0.31, "energy_above_hull_meV_per_atom": 4, "cohesive_energy_eV_per_atom": 2.05, "band_gap_eV": 1.91, "gap_is_direct": false, "least_direct_gap_eV": 2.04, "density_g_per_cm3": 4.47, "volume_Å3_per_atom": 44.81, "magnetic_order": "none", "formation_energy_with_spin_orbit_eV_per_atom": -0.301, "band_gap_with_spin_orbit_eV": 1.69, "least_direct_gap_with_spin_orbit_eV": 1.84, "dimensions_of_bonding": 0, "is_polar": true, "nearest_neighbours_Å": {"Ga–I": 2.55, "Te–I": 2.73}, "neighbours": {"Ga": "4 I (1 at 2.55, 2 at 2.57 and 1 at 2.58 Å) [GaI₄ tetrahedron]", "Te": "3 I (1 at 2.73, 1 at 2.74 and 1 at 2.76 Å) [TeI₃ trigonal pyramid]", "I1, I3 and I4": "1 Te at 2.73 to 2.76 Å", "I2, I5, I6 and I7": "1 Ga at 2.55 to 2.58 Å"}, "lowest_mixture_of_other_formulas": [{"formula": "TeI4", "space_group": "Pnma", "share_of_atoms": 0.556, "formation_energy_eV_per_atom": -0.13, "structure_is_from": "the Materials Project"}, {"formula": "GaI3", "space_group": "P2_1/c", "share_of_atoms": 0.444, "formation_energy_eV_per_atom": -0.543, "structure_is_from": "the Materials Project"}], "energy_above_that_mixture_meV_per_atom": 4}, "structure": {"cell": {"a": 7.197, "b": 7.12, "c": 16.123, "beta": 102.52}, "sites": [["Ga", "2a", 0, 0.0148, 0], ["Te", "2a", 0.2767, 0.4211, 0.1536], ["I", "2a", 0.1404, 0.363, 0.7675], ["I", "2a", 0.3381, 0.1286, 0.9986], ["I", "2a", 0.4902, 0.1767, 0.2694], ["I", "2a", 0.572, 0.3595, 0.6276], ["I", "2a", 0.7713, 0.1725, 0.8748], ["I", "2a", 0.9076, 0.1272, 0.1377], ["I", "2a", 0.9722, 0.3402, 0.4826]], "relaxed_in": "r²SCAN+rVV10", "before_relaxation": {"source": "a calculated one from the Materials Project", "space_group": "Pc", "cell": {"a": 7.415, "b": 7.276, "c": 16.531, "beta": 103.36}, "sites": [["Ga", "2a", 0, 0.0106, 0], ["Te", "2a", 0.2852, 0.4105, 0.154], ["I", "2a", 0.164, 0.3802, 0.769], ["I", "2a", 0.3293, 0.1216, 0.9982], ["I", "2a", 0.499, 0.1678, 0.2649], ["I", "2a", 0.5711, 0.3751, 0.6276], ["I", "2a", 0.7752, 0.1644, 0.8766], ["I", "2a", 0.9204, 0.1246, 0.1357], ["I", "2a", 0.9708, 0.3381, 0.4885]]}}, "notes_on_the_results": {"notes": ["DFT reaches this structure both by itself and after a learned potential has taken the relaxation's first steps. No distortion of lower symmetry was looked for, except any that an order of spins or orbitals brings, so the crystal may be unstable against one.", "The strongest bonds, judged by their lengths, form separate GaI₄ and TeI₃ groups, and the shortest contact between those is Te–I at 3.35 Å.", "No moments survive from a start with parallel spins.", "The band gap is indirect, from Γ to a point near k = (0.17, 0.33, 0.17). The least direct gap lies at a point near k = (0.21, 0.25, −0.53). Here k is in the reciprocal axes of the conventional cell.", "Its band edges weren't searched for again with spin–orbit coupling, so its gap with that may be too wide.", "In our tests on crystals of molecules, so narrow a gap in r²SCAN+rVV10 was typically 25 to 40% narrower than HSE06's, which may itself be too narrow."]}, "run_times": {"relaxation_and_ground_state": ["The learned potential PET-MAD, first guess at the structure, which DFT may not use (18 atoms): 10 s on 4 vCPUs (Intel Xeon).", "r²SCAN+rVV10 single point, 3 runs (18 atoms): from 17 s (9 k-points) to 77 s (12 k-points, spin-polarised) on 4 vCPUs, summing to 2.8 min.", "r²SCAN+rVV10 relaxation, 4 runs (18 atoms): from 49 s (9 k-points, 6 steps) to 2.1 min (12 k-points, 8 steps) on 4 vCPUs, summing to 5.1 min.", "r²SCAN+rVV10 single point with band energies, 2 runs (18 atoms, 18 k-points): 1.9 min (bands at 60 k-points) and 2.1 min (bands at 15 k-points) on 4 vCPUs.", "r²SCAN+rVV10 single point with band energies (18 atoms, 18 k-points, bands at 47 k-points): 83 s on 16 vCPUs (Intel Xeon).", "r²SCAN+rVV10+SOC single point with band energies (18 atoms, 9 k-points, bands at 14 k-points): 3.2 min on 4 vCPUs (Intel Xeon 6975P-C).", "Together these used 83 vCPU-minutes."]}}